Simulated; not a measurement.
{"formula": "Cr2Al", "space_group": "I4/mmm", "property": "phonon-limited electrical resistivity", "method": {"name": "An attempt at harmonic phonons and their coupling to each spin's electrons by linear response in PBEsol, without spin–orbit coupling, and then at the Boltzmann equation with the spins held as they came out, whose result our own script scales to the converged plasma energies", "program": "dft"}, "notes": ["Magnons and disorder of the spins are left out. They add to the resistivity and mix the two spins' currents, the more so the nearer the ordering temperature is, which isn't calculated here.", "These numbers are for spins that are held in order, which can itself make directions differ. If the real crystal orders only below 300 K, or not at all, then at 300 K its current isn't polarised, and any disordered moments may scatter more than the phonons do.", "It's in PBEsol since we don't run r²SCAN's linear response on magnets.", "The remaining notes are on the crystal's structure and ground state.", "r²SCAN puts the magnetic metals Cr, Fe and Co too low in energy beside many of their compounds, so one that has been made can seem unstable, most of all where that element is among its competing phases.", "r²SCAN can give a metal moments that are too large, or that the real one lacks, and can choose the wrong order."], "caution": "Some of these results are doubtful; see the notes after them.", "values": {"resistivity_300K_microohm_cm": null}, "structure": {"cell": {"a": 3.01, "c": 8.852}, "sites": [["Cr", "4e", 0, 0, 0.3253], ["Al", "2a", 0, 0, 0]], "relaxed_in": "r²SCAN", "starting_structure": "a calculated one from the Materials Project"}, "measured": ["The measured Néel temperature is 634 K, by magnetometry and calorimetry, on single crystals (Zhao et al., arXiv:2201.07356, 2022)."], "ground_state": {"method": "r²SCAN", "program": "dft", "energy_above_hull_meV_per_atom": 15, "magnetic_order": "antiferromagnetic"}, "notes_on_the_results": {"notes": ["No value is given. PBEsol loses or turns 68% of its moments, so the response would be of another state than the ground state's. Either state may be the real one.", "Its Fermi surface has features that are too fine for the mesh. There were 2 runs, in which the phonons' mesh, the k-points and the Fermi surface's mesh stood for supercells of the following widths. At 12, 35 and 117 Å, the Fermi surface wasn't well resolved. At 12, 35 and 164 Å, the same happened. No larger mesh was tried, by our limits on a calculation's memory and time. Its Fermi surface has features that are too fine for the mesh. The run's numbers follow all the same. They may be far off.", "The DFT code relaxed the crystal again in PBEsol, starting from the ground state's magnetic order, where its volume is 8.2% smaller. The moments within its atoms' spheres are 68% below the ground state's. Linear response gave its harmonic phonons and their coupling to each spin's electrons, on a mesh that stands for a supercell 12 Å wide.", "With the spins held as they came out, the Boltzmann equation gives a perfect crystal 29.7 μΩ cm from phonons at 300 K, as the inverse of its mean conductivity. It is 28.1 in the plane of a and b, and 33.4 along c. The mean free path, weighted by the current, comes out at 7.75 nm, far over the 2.22 that λ_tr and the carriers' speeds give, so it isn't among the values. A few carriers with next to nowhere to scatter to probably swamp its mean, and may make the resistivity too low. The main carriers' path is so short that a real crystal's resistivity would begin to saturate.", "Carriers, in PBEsol: those of each spin have a plasma energy of 2.30 eV and 0.41 states per eV per atom, with λ = 0.59 and λ_tr = 0.51. λ_tr counts each collision by how much it turns the current.", "The two spins conduct alike along every direction, so the current isn't polarised.", "By Drude's formula, the resistivity is scaled from the plasma energies on the Fermi surface's mesh to the converged ones. On half as many points along each axis of that mesh, it differs by up to 1%. For a spin that carries much of the current, the density of states on the mesh for the Fermi surface is 20% above the converged one, so λ is probably about as much too high. These numbers are from the run at 12, 35 and 164 Å. At q = (0, 0, 0.5), q = (0.5, 0, 0.5) and q = (0.5, 0.5, 0.5) in the reciprocal axes of the cell that is given, where a distortion would double the magnetic cell, the phonons are merely interpolated, so an instability there could be missed."], "on_the_method": {"known_error": "It leaves out magnons and disorder of the spins, and in our tests it gave 0.24 to 0.79 times the measured resistivities of seven magnets that are ordered at 300 K, and Fe's current a polarisation of 21%, against 77% measured in a film (arXiv:2412.20531). Those runs had passed the checks that this one failed."}}, "run_times": {"this_property": ["PBEsol single point, 2 runs (6 atoms, spin-polarised): 4 s (128 k-points) and 11 s (1,152 k-points) on 4 vCPUs (AMD EPYC).", "PBEsol relaxation (6 atoms, 432 k-points, spin-polarised, 8 steps): 10 s on 4 vCPUs (AMD EPYC).", "PBEsol DFPT electron–phonon coupling with its ground state and Boltzmann resistivity, 2 runs (6 atoms, 432 k-points, 16-point q-mesh, spin-polarised): 4.9 min (16,000-point fine k- and q-mesh) and 20 min (43,904-point fine k- and q-mesh) on 60 vCPUs (AMD EPYC).", "Together these used 25 vCPU-hours."]}}